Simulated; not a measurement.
{"formula": "C6H6AsBrO3", "space_group": "P2_1/c", "property": "electric field gradients and quadrupole couplings", "method": {"name": "r²SCAN+rVV10", "program": "dft", "known_error": "In our tests on 74 crystals, 83 quadrupole couplings of various elements lay typically 10% from the measured ones, and within 25% four times in five, though small ones can be far off."}, "notes": ["The gradients are for atoms at rest. Vzz is the tensor's principal value of largest size. A coupling is the size of eQVzz/h, for the isotope's tabulated quadrupole moment Q (Stone, IAEA, INDC(NDS)-0833, 2021). A site's number counts its element's sites in the structure's order.", "Our tests had no ²H. Where water or a CH₃, NH₃ or NH₄ group turns, a measured coupling is an average, and can be far smaller.", "The remaining notes are on the crystal's structure and ground state.", "In a crystal of molecules, the gap in r²SCAN+rVV10 was typically 35 to 45% narrower than by G₀W₀ in our tests."], "caution": "Some of these results are doubtful; see the notes after them.", "values": {"sites": {"C1": {"Vzz_1e21_V_per_m2": 2.65, "asymmetry": 0.23}, "C2": {"Vzz_1e21_V_per_m2": -3.66, "asymmetry": 0.44}, "C3": {"Vzz_1e21_V_per_m2": 3.2, "asymmetry": 0.17}, "C4": {"Vzz_1e21_V_per_m2": 2.75, "asymmetry": 0.26}, "C5": {"Vzz_1e21_V_per_m2": -2.04, "asymmetry": 0.1}, "C6": {"Vzz_1e21_V_per_m2": 3.15, "asymmetry": 0.15}, "H1": {"Vzz_1e21_V_per_m2": 2.83, "asymmetry": 0.06, "isotope": "2H", "quadrupole_coupling_size_MHz": 0.195, "highest_NQR_line_MHz": 0.15}, "H2": {"Vzz_1e21_V_per_m2": 2.84, "asymmetry": 0.06, "isotope": "2H", "quadrupole_coupling_size_MHz": 0.196, "highest_NQR_line_MHz": 0.15}, "H3": {"Vzz_1e21_V_per_m2": 2.88, "asymmetry": 0.06, "isotope": "2H", "quadrupole_coupling_size_MHz": 0.199, "highest_NQR_line_MHz": 0.152}, "H4": {"Vzz_1e21_V_per_m2": 2.75, "asymmetry": 0.07, "isotope": "2H", "quadrupole_coupling_size_MHz": 0.19, "highest_NQR_line_MHz": 0.146}, "H5": {"Vzz_1e21_V_per_m2": 2.62, "asymmetry": 0.14, "isotope": "2H", "quadrupole_coupling_size_MHz": 0.181, "highest_NQR_line_MHz": 0.142}, "H6": {"Vzz_1e21_V_per_m2": 2.62, "asymmetry": 0.16, "isotope": "2H", "quadrupole_coupling_size_MHz": 0.181, "highest_NQR_line_MHz": 0.143}, "As": {"Vzz_1e21_V_per_m2": -10.7, "asymmetry": 0.62, "isotope": "75As", "quadrupole_coupling_size_MHz": 80.8, "highest_NQR_line_MHz": 42.9}, "O1": {"Vzz_1e21_V_per_m2": -12.5, "asymmetry": 0.92, "isotope": "17O", "quadrupole_coupling_size_MHz": 7.71, "highest_NQR_line_MHz": 2.06}, "O2": {"Vzz_1e21_V_per_m2": 12.6, "asymmetry": 0.99, "isotope": "17O", "quadrupole_coupling_size_MHz": 7.82, "highest_NQR_line_MHz": 2.07}, "O3": {"Vzz_1e21_V_per_m2": 13.4, "asymmetry": 0.14, "isotope": "17O", "quadrupole_coupling_size_MHz": 8.3, "highest_NQR_line_MHz": 2.48}, "Br": {"Vzz_1e21_V_per_m2": 73.9, "asymmetry": 0.12, "Vzz_axis": "towards a neighbouring C", "isotope": "79Br", "quadrupole_coupling_size_MHz": 551, "highest_NQR_line_MHz": 276}}}, "structure": {"cell": {"a": 9.295, "b": 9.06, "c": 10.074, "beta": 116.05}, "sites": [["C", "4e", 0.0243, 0.1757, 0.4288], ["C", "4e", 0.0328, 0.0846, 0.3217], ["C", "4e", 0.1531, 0.1784, 0.5682], ["C", "4e", 0.164, -0.005, 0.3493], ["C", "4e", 0.2849, 0.0884, 0.5971], ["C", "4e", 0.2913, 0.5041, 0.9893], ["H", "4e", 0.081, 0.7419, 0.0944], ["H", "4e", 0.1502, 0.2491, 0.6536], ["H", "4e", 0.1689, 0.5743, 0.7641], ["H", "4e", 0.3932, 0.5759, 0.0127], ["H", "4e", 0.4241, 0.7145, 0.2723], ["H", "4e", 0.4282, 0.1425, 0.9904], ["As", "4e", 0.4639, 0.093, 0.7854], ["O", "4e", 0.381, 0.6862, 0.7282], ["O", "4e", 0.4135, 0.1996, 0.8997], ["O", "4e", 0.4662, 0.0726, 0.1478], ["Br", "4e", 0.1411, 0.5797, 0.3702]], "relaxed_in": "r²SCAN+rVV10", "starting_structure": "a measured one from the Crystallography Open Database"}, "ground_state": {"method": "r²SCAN+rVV10", "program": "dft", "energy_above_hull_meV_per_atom": 245, "magnetic_order": "none"}, "notes_on_the_results": {"notes": ["Among the atoms of Br, Vzz lies along 2 different directions.", "By Löwdin's projections, Br's p orbital along the axis of Vzz holds 1.20 electrons, and the two across it 1.94 each on average. These counts move charge from anions to cations, so they compare only between sites with like neighbours, and to about 0.03 electron. In our tests such counts followed large changes of a gradient, but not always those of about 10%.", "Where the asymmetry is near 1, Vzz's sign and axis say little."]}, "run_times": {"this_property": ["r²SCAN+rVV10 single point with electric field gradients (68 atoms, 48 k-points): 28 s on 16 vCPUs (Intel Xeon).", "r²SCAN+rVV10 single point (68 atoms, 48 k-points): 50 s on 16 vCPUs (Intel Xeon).", "Together these used 21 vCPU-minutes."]}}